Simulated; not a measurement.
{"material": "amorphous Al₄₃Y₃₈Hf₁₉ oxide", "family": "amorphous high-κ oxides", "design": {"base": "Al", "second": "Hf", "second_percent": 19, "third": "Y", "third_percent": 38, "fourth": null, "fourth_percent": 0, "nitrogen": 0}, "nominal_atomic_percent": {"Al": 16.57, "Hf": 7.32, "O": 61.46, "Y": 14.64}, "method": "One cell of this glass, which learned potentials quenched from the melt and DFT then relaxed. One cell's values scatter about the glass's. Springs kept the hot anions from pairing. So fast a quench leaves more disorder than a real glass has, and the composition may really crystallise or unmix. VASP then calculated the cells in r²SCAN+rVV10 at one k-point, without spin. A cell counts as relaxed if no force is over 0.15 eV/Å. A learned potential proposes how the ions follow a strain or a field, and directions in which it slides are pinned. That can leave one cell's modulus a fifth too high. The moduli are Voigt's averages, an upper bound. Neighbours are counted within 1.32 times the cation's usual distance to its three nearest anions, and their means are over the cations. The mean bond length averages each kind of bond's median. The formation energy is from the elements' crystals and molecules, whose runs had their own cutoff and k-meshes, with no correction. The electrons' responses are plain r²SCAN's. The spectrum is of independent electrons on a finer mesh, with the empty bands raised by HSE06's shift. Tauc's line is fitted where α is 30,000 to 200,000 per cm, and no gap is given where it ends well below the cells' lowest transitions. The index is at 633 nm, from ε∞ in a finite field, with that spectrum's dispersion.", "check_against_measurements": {"summary": "Against measurements on dense films and bulk glasses of oxides and oxynitrides, this method's mean error, and its root-mean-square error in a change, were: density 1% low and 5% (45 cases); Young's modulus 18% low and 21% (29 cases); index 1% high and 3% (34 cases); dielectric constant κ 3% low and 37% (76 cases); Tauc gap 13% low and 23% (31 cases, and 1 with no value). Over amorphous materials of all sorts, they were 1% high and 2% for 50 bond lengths, and 1% high and 13% for 53 coordination numbers. No formation energy or thermal conductivity was compared.", "properties": {"density": {"bar": "met", "least_change_taken_as_resolved": "12%"}, "Young's modulus": {"bar": "missed, with an error in a change of 21% (23% among films), against a bar of 11% and 64% for predicting no change", "least_change_taken_as_resolved": "26%"}, "refractive index": {"bar": "missed, with an error in a change of 4.1% among films, against a bar of 3.5% and 19% for predicting no change", "least_change_taken_as_resolved": "7%"}, "dielectric constant κ": {"bar": "missed, with an error in a change of 37% (45% among films), against a bar of 15% and 90% for predicting no change", "least_change_taken_as_resolved": "57%"}, "Tauc gap": {"bar": "missed, with an error in a change of 23%, against a bar of 9% and 39% for predicting no change", "least_change_taken_as_resolved": "26%"}, "mean bond length": {"bar": "missed, with an error in a change of 2.7% among films, against a bar of 2% and 22% for predicting no change", "least_change_taken_as_resolved": "4%"}, "mean coordination number": {"bar": "missed, with an error in a change of 13% (15% among films), against a bar of 10% and 69% for predicting no change", "least_change_taken_as_resolved": "17%"}}}, "atoms_in_the_cell": {"Al": 17, "Hf": 7, "O": 62, "Y": 15}, "density_g_per_cm3": 5.362, "youngs_modulus_gpa": 128.95, "mean_coordination": 5.615, "mean_bond_length_angstrom": 2.104, "formation_energy_ev_per_atom": -3.588, "static_dielectric_constant": 15.813, "refractive_index": 1.893, "tauc_gap_ev": 5.895, "bulk_modulus_gpa": 95.091, "shear_modulus_gpa": 50.609, "electronic_dielectric_constant": 3.5, "hse06_gap_between_levels_at_gamma_ev": 5.343, "failures": [], "structure_from_the_learned_potential": {"cubic_cell_side_angstrom": 10.773, "positions_angstrom": {"Al": [[8.359, 4.658, 6.768], [4.58, 1.907, 3.648], [2.959, 4.968, 10.724], [7.416, 0.021, 1.161], [9.681, 0.598, 7.476], [4.115, 8.63, 3.934], [6.637, 6.867, 8.277], [8.331, 2.968, 9.119], [5.008, 7.296, 10.188], [5.652, 4.14, 5.582], [4.256, 9.796, 0.818], [0.09, 10.211, 4.825], [4.5, 10.656, 6.198], [0.431, 4.733, 5.645], [9.853, 9.324, 2.475], [2.298, 9.283, 6.731], [6.774, 4.677, 0.059]], "Hf": [[10.002, 1.409, 0.593], [7.248, 2.827, 2.92], [6.821, 7.106, 5.308], [2.075, 7.746, 9.442], [2.579, 0.714, 9.249], [9.2, 5.748, 3.498], [7.621, 7.504, 1.382]], "O": [[8.124, 1.588, 1.594], [6.087, 5.765, 9.578], [5.5, 6.962, 6.941], [7.898, 9.43, 2.134], [1.556, 9.678, 9.096], [4.099, 3.944, 6.422], [4.18, 1.285, 5.202], [3.025, 5.322, 1.706], [8.398, 8.381, 5.3], [5.268, 5.719, 4.858], [7.256, 6.51, 3.142], [4.879, 1.163, 9.146], [3.533, 6.275, 9.713], [8.504, 10.771, 10.498], [9.502, 0.282, 5.803], [8.331, 1.48, 8.209], [9.101, 4.37, 8.384], [5.866, 10.466, 0.413], [0.288, 1.973, 2.184], [6.72, 3.873, 6.954], [8.827, 7.744, 10.604], [3.265, 7.06, 3.914], [3.656, 9.505, 2.46], [8.144, 5.494, 0.798], [1.277, 4.597, 10.431], [0.852, 1.411, 10.108], [7.951, 5.363, 5.142], [0.687, 9.186, 6.13], [0.147, 7.239, 8.832], [1.209, 0.815, 4.593], [5.611, 7.154, 1.096], [10.713, 10.215, 1.145], [9.6, 7.545, 2.432], [9.273, 9.705, 8.06], [4.002, 3.63, 10.408], [8.058, 6.542, 7.324], [3.803, 8.628, 10.402], [5.801, 1.192, 2.606], [1.251, 3.637, 4.507], [1.521, 4.784, 6.982], [9.776, 3.774, 5.983], [2.649, 7.735, 7.457], [3.086, 0.026, 7.309], [6.241, 8.297, 9.237], [6.153, 10.455, 6.652], [1.088, 7.527, 0.469], [3.215, 0.432, 0.447], [0.407, 1.552, 7.401], [0.132, 5.381, 2.218], [5.487, 3.401, 3.993], [3.541, 9.356, 5.414], [9.575, 10.647, 3.565], [2.686, 2.515, 8.306], [10.656, 6.257, 4.929], [6.771, 3.159, 9.899], [6.004, 3.994, 1.525], [9.59, 3.059, 10.37], [3.236, 2.169, 2.565], [7.726, 1.807, 4.507], [5.837, 8.606, 4.26], [8.979, 3.785, 3.134], [0.76, 9.151, 3.389]], "Y": [[7.567, 10.364, 4.732], [1.554, 3.719, 2.343], [2.276, 2.227, 6.115], [4.897, 3.266, 8.425], [0.56, 3.37, 8.705], [4.989, 5.658, 2.713], [10.187, 9.234, 9.975], [9.951, 2.122, 4.439], [10.19, 5.916, 10.734], [6.783, 10.507, 8.829], [3.479, 6.132, 6.222], [4.935, 1.969, 0.605], [1.797, 0.236, 2.435], [9.877, 7.833, 6.881], [1.384, 7.16, 2.614]]}}, "structure_relaxed_by_dft": {"cubic_cell_side_angstrom": 10.77, "positions_angstrom": {"Al": [[8.358, 4.664, 6.767], [4.585, 1.904, 3.645], [2.957, 4.966, 10.73], [7.404, 0.027, 1.174], [9.677, 0.599, 7.467], [4.099, 8.626, 3.941], [6.639, 6.861, 8.279], [8.333, 2.974, 9.118], [5.003, 7.296, 10.179], [5.654, 4.129, 5.583], [4.252, 9.788, 0.819], [0.089, 10.21, 4.826], [4.507, 10.645, 6.195], [0.435, 4.737, 5.643], [9.85, 9.321, 2.478], [2.293, 9.288, 6.754], [6.777, 4.681, 0.066]], "Hf": [[9.989, 1.394, 0.589], [7.255, 2.841, 2.917], [6.812, 7.106, 5.31], [2.075, 7.735, 9.426], [2.586, 0.708, 9.247], [9.196, 5.755, 3.501], [7.616, 7.512, 1.381]], "O": [[8.11, 1.597, 1.59], [6.082, 5.762, 9.58], [5.497, 6.961, 6.946], [7.893, 9.433, 2.147], [1.571, 9.663, 9.05], [4.098, 3.925, 6.417], [4.192, 1.278, 5.199], [3.02, 5.34, 1.706], [8.402, 8.371, 5.283], [5.271, 5.709, 4.864], [7.245, 6.506, 3.141], [4.874, 1.164, 9.152], [3.531, 6.267, 9.708], [8.506, 10.765, 10.514], [9.492, 0.277, 5.795], [8.337, 1.482, 8.219], [9.104, 4.378, 8.385], [5.861, 10.456, 0.416], [0.284, 1.967, 2.183], [6.721, 3.877, 6.958], [8.826, 7.754, 10.6], [3.263, 7.05, 3.929], [3.637, 9.484, 2.456], [8.142, 5.505, 0.806], [1.277, 4.573, 10.451], [0.829, 1.369, 10.084], [7.943, 5.362, 5.142], [0.684, 9.196, 6.138], [0.143, 7.229, 8.825], [1.214, 0.817, 4.593], [5.604, 7.158, 1.092], [10.716, 10.202, 1.148], [9.585, 7.546, 2.431], [9.264, 9.706, 8.058], [3.999, 3.629, 10.414], [8.056, 6.542, 7.317], [3.796, 8.63, 10.387], [5.808, 1.184, 2.605], [1.253, 3.644, 4.501], [1.528, 4.779, 6.982], [9.772, 3.791, 5.981], [2.648, 7.722, 7.445], [3.103, 0.03, 7.313], [6.238, 8.294, 9.232], [6.164, 10.441, 6.651], [1.085, 7.529, 0.456], [3.209, 0.429, 0.451], [0.4, 1.564, 7.37], [0.13, 5.393, 2.227], [5.493, 3.397, 3.989], [3.525, 9.36, 5.417], [9.576, 10.657, 3.555], [2.678, 2.514, 8.312], [10.646, 6.261, 4.939], [6.775, 3.165, 9.904], [6.011, 4.002, 1.53], [9.594, 3.058, 10.369], [3.238, 2.174, 2.567], [7.729, 1.815, 4.506], [5.823, 8.602, 4.259], [8.986, 3.789, 3.133], [0.749, 9.143, 3.398]], "Y": [[7.567, 10.36, 4.708], [1.54, 3.718, 2.321], [2.282, 2.229, 6.11], [4.889, 3.265, 8.425], [0.568, 3.365, 8.695], [4.99, 5.657, 2.721], [10.199, 9.235, 9.967], [9.956, 2.123, 4.443], [10.187, 5.91, 10.726], [6.797, 10.499, 8.821], [3.467, 6.125, 6.21], [4.936, 1.971, 0.604], [1.792, 0.239, 2.441], [9.889, 7.818, 6.868], [1.394, 7.162, 2.604]]}}, "run_times": ["melt and quench on the learned potential PET-MAD-S 1.6 (with VASP's single points, to correct its pressure), 6 runs (99 to 101 atoms): 4,429 to 6,813 s each on 4 vCPUs (AMD EPYC, Intel Xeon).", "r²SCAN+rVV10 relaxation in VASP, 6 runs (99 to 101 atoms): 278 to 939 s each on 16 vCPUs (AMD EPYC, Intel Xeon).", "r²SCAN response to a field in VASP, 4 runs (99 to 101 atoms): 1,151 to 2,431 s each on 16 vCPUs (AMD EPYC).", "r²SCAN+rVV10 force constants in VASP, 4 runs (99 to 101 atoms): 497 to 940 s each on 16 vCPUs (AMD EPYC).", "r²SCAN+rVV10 elastic constants in VASP, 6 runs (99 to 101 atoms): 804 to 1,271 s each on 16 vCPUs (AMD EPYC, Intel Xeon).", "HSE06 levels in VASP, 4 runs (99 to 101 atoms): 166 to 231 s each on 16 vCPUs (AMD EPYC, Intel Xeon).", "r²SCAN optical spectrum in VASP, 4 runs (99 to 101 atoms): 773 to 1,086 s each on 16 vCPUs (AMD EPYC)."]}